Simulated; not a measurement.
{"formula": "LiMnVF6", "space_group": "P321", "property": "Bader charges", "method": {"name": "r²SCAN+U (U = 1.7 eV on Mn and 1 eV on V), with Bader's analysis of the density", "program": "our DFT code", "known_error": "In our tests on over 100 crystals, our DFT code's and VASP's mean charges of an element differed by 0.01 e in the median, and by about 0.3 e at most, in perchlorates, where our DFT code's match a calculation with all the electrons."}, "notes": ["A Bader charge is not an oxidation state: in a salt it's usually smaller, and in an alloy it also counts how the atoms share the space.", "Our own script averages the atoms' charges, and gives any maximum of the density on a bond between two like atoms of a non-metal or metalloid to those atoms.", "The remaining notes are on the crystal's structure and ground state.", "In our tests on five chlorides and bromides, the gap in r²SCAN with a U was up to 1.5 eV too narrow. We have tested no fluoride, whose gap may be several eV too narrow.", "r²SCAN+U can choose the wrong magnetic order, or give one to a crystal that really has none."], "caution": "The crystal's structure or ground state is in some doubt; see the notes after the results.", "structure": {"cell": {"a": 8.702, "c": 4.65}, "sites": [["Li", "1a", 0, 0, 0], ["Li", "2d", "1/3", "2/3", 0.5066], ["Mn", "3e", 0.6457, 0, 0], ["V", "3f", 0.314, 0, 0.5], ["F", "6g", 0.1094, 0.5314, 0.2735], ["F", "6g", 0.107, 0.2206, 0.2421], ["F", "6g", 0.2184, 0.7787, 0.7255]], "relaxed_in": "r²SCAN+U (U = 1.7 eV on Mn and 1 eV on V)", "starting_structure": "a measured one from the Crystallography Open Database"}, "values": {"mean_charges_e": {"Li": 0.92, "Mn": 1.68, "V": 2.13, "F": -0.79}, "mean_basin_volumes_Å3": {"Li": 2.9, "Mn": 10.0, "V": 7.8, "F": 13.5}}, "ground_state": {"method": "r²SCAN+U", "program": "our DFT code", "energy_above_hull_meV_per_atom": 0, "magnetic_order": "ferrimagnetic", "kind_of_order_is_decided_in_this_method": false}, "notes_on_the_results": {"notes": ["The remaining notes are on the crystal's structure and ground state.", "The magnetic order is undecided, since the lowest states are too close to rank with confidence."]}, "run_times": {"this_property": ["Our DFT code, r²SCAN+U single point with Bader charges (27 atoms, 180 k-points, spin-polarised): 84 s on 16 vCPUs (AMD EPYC)."]}}